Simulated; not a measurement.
{"formula": "Tl2SnS3", "space_group": "Cmcm", "property": "relaxed structure and ground state", "method": {"name": "r²SCAN", "program": "dft", "spin_orbit_shift_from": {"band gap": "r²SCAN+SOC", "formation energy": "r²SCAN+SOC"}, "in_general": "The crystal is relaxed with density functional theory in a plane-wave PAW code, using r²SCAN, a meta-GGA functional, with spin. DFT starts from a learned potential's guess (PET-MAD or PET-OMat) where that lies near the starting structure, and from the starting structure too where the guess goes far. A few collinear magnetic orders are tried wherever a moment survives, and the relaxation keeps the starting symmetry unless such an order lowers it. All this is at 0 K, for perfectly ordered crystals, without zero-point energy, spin–orbit coupling, a Hubbard U or long-range dispersion forces."}, "structure": {"cell": {"a": 3.872, "b": 23.494, "c": 7.463}, "sites": [["Tl", "4c", 0, 0.0096, 0.25], ["Tl", "4c", 0, 0.8412, 0.25], ["Sn", "4c", 0, 0.649, 0.25], ["S", "4c", 0, 0.2141, 0.25], ["S", "8f", 0, 0.412, 0.0032]], "relaxed_in": "r²SCAN", "starting_structure": "a measured one from the Crystallography Open Database", "before_relaxation": {"space_group": "C2/m", "cell": {"a": 23.052, "b": 3.837, "c": 7.386, "beta": 94.04}, "sites": [["Tl", "4i", 0.0059, 0, 0.2525], ["Tl", "4i", 0.1636, 0, 0.7875], ["Sn", "4i", 0.3509, 0, 0.7188], ["S", "4i", 0.2141, 0, 0.288], ["S", "4i", 0.4106, 0, 0.472], ["S", "4i", 0.413, 0, 0.9884]]}}, "values": {"volume_Å3_per_atom": 28.29, "density_g_per_cm3": 6.1, "formation_energy_eV_per_atom": -0.502, "cohesive_energy_eV_per_atom": 3.22, "band_gap_eV": 1.2, "least_direct_gap_eV": 1.2, "formation_energy_with_spin_orbit_eV_per_atom": -0.45, "band_gap_with_spin_orbit_eV": 1.03, "magnetic_order": "none"}, "measured": ["The calculation began from the structure of COD 1540278 (Monatshefte für Chemie 115, 1133, 1984)."], "notes_on_the_results": {"notes": ["Relaxed Tl₂SnS₃: space group Cmcm, 12 atoms in the primitive cell, 28.29 Å³ per atom, 6.10 g/cm³", "The crystal began in space group C2/m with 12 atoms in the primitive cell, and ended within 0.03 Å of this higher symmetry.", "Neighbours: Tl1 has 8 S (4 at 3.27 and 4 at 3.52 Å) and 2 Tl at 3.76 Å [TlS₈ cube]. Tl2 has 6 S (4 at 3.15 and 2 at 3.56 Å) [2 more S at 3.95 Å]. Sn has 4 S (2 at 2.37 and 2 at 2.47 Å) [SnS₄ tetrahedron, angles 103 to 112°]. S1 has 2 Sn at 2.47 Å (103° apart) and 2 Tl at 3.56 Å. S2 has 1 Sn at 2.37 Å and 6 Tl (2 at 3.15, 2 at 3.27 and 2 at 3.52 Å). The shortest Tl–Sn distance is 3.80 Å and Sn–Sn 3.87 Å.", "Formation energy: −0.502 eV per atom, from hcp Tl (space group P6_3/mmc), grey Sn (space group Fd-3m) and orthorhombic S₈ (space group Fddd).", "Magnetism: no moments survive from a start with parallel spins.", "Band gap (r²SCAN): 1.20 eV, direct, at Γ.", "Band gap in r²SCAN, with spin–orbit coupling: 1.03 eV, against 1.20 eV without it. With it the least direct gap is 1.18 eV.", "In r²SCAN the coupling raises the formation energy by 0.052 eV per atom, to −0.450."]}, "run_times": {"this_calculation": ["r²SCAN single point, 2 runs (12 atoms): 4 s (25 k-points) and 9 s (36 k-points, spin-polarised) on 4 vCPUs (AMD EPYC).", "r²SCAN relaxation, 3 runs (12 atoms): from 4 s (36 k-points, 2 steps) to 21 s (36 k-points, 11 steps) on 16 vCPUs, summing to 32 s.", "r²SCAN single point with band energies (12 atoms, 36 k-points, bands at 98 k-points): 16 s on 16 vCPUs (Intel Xeon).", "r²SCAN single point with band energies (12 atoms, 36 k-points, bands at 13 k-points): 6 s on 4 vCPUs (AMD EPYC).", "r²SCAN+SOC single point with band energies, 2 runs (12 atoms, 25 k-points): 10 s (bands at 11 k-points) and 38 s (with a search for the band edges over many further k-points) on 16 vCPUs (Intel Xeon).", "Together these used 27 vCPU-minutes."]}}